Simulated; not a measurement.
{"formula": "LiEuAs2O7", "space_group": "P1", "property": "refractive index and optical absorption", "method": {"name": "r²SCAN by independent particles, moved to HSE06's gap, without excitons, local fields, phonons or spin–orbit coupling", "program": "dft", "known_error": "We have no test on magnets, and in our tests on 54 other crystals with direct gaps over 1.2 eV, it missed the refractive index measured below the gap by 3% on average."}, "notes": ["Spin–orbit coupling, which is left out, splits a partly filled f shell, and may change the gap and this spectrum markedly.", "The onsets share the error of HSE06's gap. We have no test on trivalent europium, whose empty 4f level may set the gap, and in our tests on three chalcogenides of divalent europium, whose gaps start from 4f levels, HSE06 was 1 to 1.5 eV narrower than the measured gap.", "Coordinates of k are in the reciprocal axes of the conventional cell.", "The remaining notes are on the crystal's structure and ground state.", "r²SCAN puts Eu's filled 4f levels too high, which narrows the gap of a compound of divalent Eu or closes it, and its volume can be 5% too small. It also binds trivalent Eu too weakly, by about 0.6 eV for each Eu atom beyond its usual error, in our test against measurement.", "Beside the open 4f shell of trivalent Ce, Eu or Yb, the gap in r²SCAN usually opens at the 4f levels, and was 4 to 8 times too narrow in our tests on five oxides.", "r²SCAN can choose the wrong magnetic order, or give one to a crystal that really has none."], "caution": "Some of these results are doubtful; see the notes after them.", "values": {"refractive_index_at_long_wavelengths": 1.66, "electronic_permittivity": 2.75, "refractive_index_at_589_nm": 1.68, "refractive_index_at_589_nm_by_polarisation": {"at 53° from b": 1.65, "at 38° from c": 1.69, "at 28° from a": 1.7}, "birefringence_at_long_wavelengths": 0.044, "birefringence_at_589_nm": 0.049, "abbe_number": 43, "onset_of_direct_absorption_at_1_per_μm_eV": 3.88, "onset_above_band_gap_eV": 0.06, "onset_of_direct_absorption_at_10_per_μm_eV": 8.3, "direct_absorption_at_589_nm_per_μm": 0, "efficiency_of_an_ideal_solar_cell_0.5_μm_thick_by_direct_absorption_percent": 0.1}, "structure": {"cell": {"a": 5.163, "b": 5.654, "c": 5.749, "alpha": 103.7, "beta": 98.9, "gamma": 96.04}, "sites": [["Li", "1a", 0, 0, 0], ["Eu", "1a", 0.1879, 0.3842, 0.5878], ["As", "1a", 0.6134, 0.9249, 0.4677], ["As", "1a", 0.788, 0.5099, 0.0398], ["O", "1a", 0.3938, 0.0879, 0.3626], ["O", "1a", 0.4693, 0.6967, 0.5586], ["O", "1a", 0.481, 0.3737, 0.9178], ["O", "1a", 0.7731, 0.8061, 0.2242], ["O", "1a", 0.8757, 0.0907, 0.675], ["O", "1a", 0.9438, 0.3411, 0.2037], ["O", "1a", 0.9759, 0.6226, 0.8658]], "relaxed_in": "r²SCAN", "starting_structure": "a calculated one from the Alexandria database"}, "ground_state": {"method": "r²SCAN", "program": "dft", "energy_above_hull_meV_per_atom": 71, "magnetic_order": "ferromagnetic", "kind_of_order_is_decided_in_this_method": false}, "notes_on_the_results": {"notes": ["Every transition is moved up by 3.13 eV, which makes the least direct gap 3.88 eV, as in HSE06. The band gap in HSE06 is 3.82 eV, and without phonons nothing is absorbed between the two.", "The transition across r²SCAN's least direct gap, at the zone-boundary point k = (0.5, 0.5, −0.5), is forbidden or nearly so: its Kane energy 2|p|²/m is under 0.01 eV. No transition at that point up to 3.0 eV higher has a mean Kane energy of 1 eV.", "The polarisations' onsets lie close together: their spread, from where one reaches 1 per μm to where all do, is 0.03 eV.", "Up to 11 eV, the mean ε₂, smoothed by 0.1 eV, has peaks of 0.52 at 4.0 eV, 0.46 at 4.6 eV and 3.1 at 10.5 eV.", "The shift exceeds the gap that it corrects, so the strength of the absorption near the edge is uncertain. Where that absorption is strong, the index is uncertain too, even at long wavelengths. In a magnet one shift for all transitions is crude, and those within an ion's own shell, which colour many such crystals, are missing. r²SCAN misplaces the f levels of Eu, so the transitions from or to them are unreliable.", "The remaining notes are on the crystal's structure and ground state.", "Its Eu has a moment of about 6 μB, which marks it as trivalent, or nearly so. The real trivalent ion has no moment in its ground state, since its orbital moment, which is left out here, cancels its spin. r²SCAN also puts its one empty majority-spin 4f level at or just above the Fermi level, which closes any real gap or makes it far too narrow.", "The magnetic order is undecided, since the lowest states are too close to rank with confidence."]}, "run_times": {"this_property": ["HSE06 single point with band energies (11 atoms, 48 k-points, bands at 7 k-points, spin-polarised): 80 s on 16 vCPUs (Intel Xeon).", "r²SCAN single point with independent-particle optics (11 atoms, 288 k-points, 96 bands, k·p interpolation between the k-points, spin-polarised): 2.2 min on 16 vCPUs (Intel Xeon).", "r²SCAN single point with independent-particle optics (11 atoms, 288 k-points, 1 k-point for the optics, 27 empty bands, spin-polarised): 2.8 min on 16 vCPUs (Intel Xeon).", "Together these used 1.7 vCPU-hours."]}}